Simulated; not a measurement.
{"formula": "PbN2I2", "space_group": "C2/m", "property": "relaxed structure and formation energy", "method": {"name": "r²SCAN+rVV10", "program": "dft", "known_error": "On layered crystals in our tests, it missed measured formation enthalpies by 0.08 eV per atom and volumes by 1.9% on average. Its competing phases and elements may have used any of our builds. Put on one zero, their energies agreed within 0.13 meV per atom in nine of ten, but about one magnetic run in fifty ended in another state."}, "notes": ["The values with spin–orbit coupling rest on a further run, with no atom moved. All the others leave it out. In our tests on four compounds of Pb, formation energies lay 0.12 eV per atom below measured enthalpies on average without the coupling, and 0.03 below with it.", "The hull is built from a list of measured and predicted phases of these elements, in the same method. Most of those were relaxed by a learned potential and then loosely by DFT, which in a few left the potential's cell as it was.", "Without spin–orbit coupling, which lowers free atoms of Tl, Pb, Bi and Po, the cohesive energy is too high.", "The formation energy is relative to fcc Pb, N₂ molecules and solid I₂.", "Our list of phases has no other structure of this formula, so none was compared.", "Without spin–orbit coupling, the gap in r²SCAN+rVV10 of a halide of Tl or Pb is typically about 10% too narrow.", "With spin–orbit coupling a gap in r²SCAN+rVV10 is usually too narrow, so it needn't be nearer the real one than the gap without."], "caution": "Some of these results are doubtful; see the notes after them.", "structure": {"cell": {"a": 7.828, "b": 4.553, "c": 9.956, "beta": 91.01}, "sites": [["Pb", "2a", 0, 0, 0], ["N", "4i", 0.069, 0, 0.51], ["I", "4i", 0.3386, 0, 0.1905]], "relaxed_in": "r²SCAN+rVV10", "before_relaxation": {"source": "a calculated one from the Alexandria database", "space_group": "C2/m", "cell": {"a": 8.051, "b": 4.651, "c": 11.465, "beta": 93.05}, "sites": [["Pb", "2a", 0, 0, 0], ["N", "4i", 0.0512, 0, 0.4692], ["I", "4i", 0.3457, 0, 0.1637]]}}, "values": {"formation_energy_eV_per_atom": -0.442, "energy_above_hull_meV_per_atom": 16, "cohesive_energy_eV_per_atom": 3.56, "band_gap_eV": 2.94, "gap_is_direct": false, "least_direct_gap_eV": 3.22, "density_g_per_cm3": 4.58, "volume_Å3_per_atom": 35.47, "magnetic_order": "none", "formation_energy_with_spin_orbit_eV_per_atom": -0.39, "band_gap_with_spin_orbit_eV": 2.1, "least_direct_gap_with_spin_orbit_eV": 2.29, "dimensions_of_bonding": 2, "is_polar": false, "nearest_neighbours_Å": {"N–N": 1.09, "Pb–I": 3.23}, "neighbours": {"Pb": "6 I at 3.23 Å [PbI₆ octahedron]", "N": "1 N at 1.09 Å", "I": "3 Pb at 3.23 Å"}, "lowest_mixture_of_other_formulas": [{"formula": "PbI2", "space_group": "P6_3mc", "share_of_atoms": 0.6, "formation_energy_eV_per_atom": -0.732, "structure_is_from": "the Materials Project"}, {"formula": "N2", "space_group": "P4_2/mnm", "share_of_atoms": 0.4, "formation_energy_eV_per_atom": -0.047, "structure_is_from": "the Materials Project"}], "energy_above_that_mixture_meV_per_atom": 16}, "notes_on_the_results": {"notes": ["DFT reaches this structure both by itself and after a learned potential has taken the relaxation's first steps. No distortion of lower symmetry was looked for, except any that an order of spins or orbitals brings, so the crystal may be unstable against one.", "The crystal's relaxation moved far from the starting structure.", "Through its 6 I, Pb shares edges with 6 Pb. That count leaves out N.", "The strongest bonds, judged by their lengths, form layers and separate N₂ groups, and the shortest contact between those is N–N at 3.64 Å. That joins two of one kind of part, and not parts of different kinds.", "No moments survive from a start with parallel spins.", "The band gap is indirect, from a point near k = (0, 0.2, 0) to the zone-boundary point k = (0, 0, 0.5). The least direct gap lies at a point near k = (0.08, 0, 0.39). Here k is in the reciprocal axes of the conventional cell."]}, "run_times": {"relaxation_and_ground_state": ["The learned potential PET-MAD, first guess at the structure, which DFT may not use (5 atoms): 11 s on 4 vCPUs (Intel Xeon).", "r²SCAN+rVV10 single point, 3 runs (5 atoms): from 8 s (30 k-points) to 13 s (42 k-points, spin-polarised) on 4 vCPUs (Intel Xeon), summing to 32 s.", "r²SCAN+rVV10 relaxation, 6 runs (5 atoms): from 8 s (36 k-points, 2 steps) to 33 s (50 k-points, 11 steps) on 4 vCPUs (Intel Xeon), summing to 1.8 min.", "r²SCAN+rVV10 relaxation (5 atoms, 216 k-points, 5 steps): 5 s on 16 vCPUs (AMD EPYC).", "r²SCAN+rVV10 single point with band energies, 3 runs (5 atoms, 50 k-points): from 9 s (bands at 20 k-points) to 14 s (bands at 104 k-points) on 4 vCPUs (Intel Xeon), summing to 34 s.", "r²SCAN+rVV10+SOC single point with band energies (5 atoms, 30 k-points, bands at 14 k-points): 17 s on 4 vCPUs (Intel Xeon).", "r²SCAN+rVV10+SOC single point with band energies (5 atoms, 30 k-points, with a search for the band edges over many further k-points): 11 s on 16 vCPUs (AMD EPYC).", "Together these used 18 vCPU-minutes."]}}